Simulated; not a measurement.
{"formula": "Zr2Au3Al5", "space_group": "Cmc2_1", "property": "Mössbauer parameters", "of": {"nucleus": "197Au"}, "method": {"name": "r²SCAN", "program": "dft", "known_error": "Those of linear gold(I) were 11 to 38% too small, and those of square-planar gold(III) up to 1.9 mm/s off, most of all where the measured one is near zero."}, "notes": ["Spin–orbit coupling is left out, which can move the gradients at and beside Au. In our tests it moved some heavy elements' by next to nothing, and Bi's in Bi₂Se₃ by over half.", "The line was fitted to shifts from −1.47 to +2.45 mm/s, so one outside that range may be further off."], "structure": {"cell": {"a": 4.242, "b": 24.465, "c": 6.789}, "sites": [["Zr", "4a", 0, 0.0178, 0], ["Zr", "4a", 0, 0.3252, 0.0091], ["Au", "4a", 0, 0.1073, 0.7441], ["Au", "4a", 0, 0.2762, 0.533], ["Au", "4a", 0, 0.4494, 0.7895], ["Al", "4a", 0, 0.1028, 0.3551], ["Al", "4a", 0, 0.2077, 0.8188], ["Al", "4a", 0, 0.2113, 0.2366], ["Al", "4a", 0, 0.3812, 0.4977], ["Al", "4a", 0, 0.449, 0.1747]], "relaxed_in": "r²SCAN", "starting_structure": "a calculated one from the Alexandria database"}, "values": {"sites": {"Au1": {"isomer_shift_mm_per_s": null, "quadrupole_splitting_mm_per_s": -1.97, "Vzz_1e21_V_per_m2": -17.7, "asymmetry": 0.56, "Vzz_axis": "towards a neighbouring Zr"}, "Au2": {"isomer_shift_mm_per_s": null, "quadrupole_splitting_mm_per_s": 0.87, "Vzz_1e21_V_per_m2": 8.25, "asymmetry": 0.0, "Vzz_axis": "at 58° to its shortest bond (to Al)"}, "Au3": {"isomer_shift_mm_per_s": null, "quadrupole_splitting_mm_per_s": 1.55, "Vzz_1e21_V_per_m2": 13.3, "asymmetry": 0.8, "Vzz_axis": "towards a neighbouring Al"}}}, "ground_state": {"method": "r²SCAN", "program": "dft", "energy_above_hull_meV_per_atom": 18, "magnetic_order": "none"}, "notes_on_the_results": {"notes": ["The parameters are for atoms at rest. Velocities are for the γ ray of 77.3 keV. The splitting has the sign of eQVzz, for the ground level's tabulated quadrupole moment Q of +547 mb (Stone, IAEA, INDC(NDS)-0833, 2021). A site's number counts its element's sites in the structure's order.", "At Au1 the isomer shift comes out as +5.06 mm/s.", "At Au2 the isomer shift comes out as +4.72 mm/s.", "At Au3 the isomer shift comes out as +4.78 mm/s.", "By Löwdin's projections in the DFT code, Au1's d orbitals hold 9.49 electrons, and dxy + dx²−y² − (dxz + dyz)/2 − dz² is +0.02, with z along the axis of Vzz; Au2's d orbitals hold 9.49 electrons, and dxy + dx²−y² − (dxz + dyz)/2 − dz² is 0.00, with z along the axis of Vzz; Au3's d orbitals hold 9.48 electrons, and dxy + dx²−y² − (dxz + dyz)/2 − dz² is 0.00, with z along the axis of Vzz. These counts move charge from anions to cations, so they compare only between sites with like neighbours, and to about 0.03 electron. A positive imbalance makes Vzz more positive, but uneven p orbitals, which aren't counted, often outweigh it.", "The isomer shift is against a source in Pt, from the density at the nucleus by a straight line that is fitted to the measured shifts of 12 sites. It misses those by nearly a fifth of their range, so the shift isn't given as a value."]}, "run_times": {"this_property": ["r²SCAN single point with electric field gradients (20 atoms, 560 k-points): 5.5 min on 4 vCPUs (Intel Xeon).", "r²SCAN single point with electric field gradients on a coarser k-mesh as a check (20 atoms, 288 k-points): 99 s on 4 vCPUs (Intel Xeon).", "r²SCAN single point (20 atoms, 288 k-points): 39 s on 16 vCPUs (Intel Xeon).", "Together these used 39 vCPU-minutes."]}}